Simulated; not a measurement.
{"formula": "CaCu2O4", "space_group": "I4_1/a", "property": "point defect", "of": {"defect": "Y on Ca's site"}, "method": {"name": "r²SCAN supercell at one k-point, searched from several starting structures in PBEsol, corrected for its size, and set against HSE06's band edges", "program": "VASP 6.6.1, with our DFT code for the band edges and the permittivity, and pydefect 0.10.1 for the correction", "known_error": "Twenty donors' levels were 0.15 eV from measured ones on average, but the seven deeper than 0.1 eV were 0.4 off and the worst 1.4; formation energies were 0.5 eV off for Schottky and Frenkel pairs, nearly all in halides, and a like calculation of neutral oxygen vacancies was 0.8 eV off."}, "notes": ["Charges from +1 to −1 were calculated, in a supercell of 84 atoms whose images lie 10.2 Å apart. There, at one mean-value k-point, away from Γ, VASP relaxed ten defect structures with PBEsol, and then, with r²SCAN, the best at each charge that the defect held. A relaxation stops, often at its first step in the second functional, once it is predicted to gain under 4 meV more in the first or 8 meV in the second, and that gain is counted. One that runs out of steps may have up to 50 meV left. The size correction (after Kumagai and Oba) uses a static permittivity of 10.1 to 14.5 by axis.", "The remaining notes are on the crystal's structure and ground state.", "In our tests on oxides and fluorides of Cu or Ag that is beyond divalent, the gap in r²SCAN was typically 45 to 65% narrower than HSE06's, which may itself be too wide."], "caution": "Some of these results are doubtful; see the notes after them.", "structure": {"origin_choice": 2, "cell": {"a": 5.706, "c": 9.391}, "sites": [["Ca", "4a", 0, 0.25, 0.125], ["Cu", "8d", 0, 0, 0.5], ["O", "16f", 0.1423, 0.0246, 0.3257]], "relaxed_in": "r²SCAN", "starting_structure": "a calculated one from the Materials Project"}, "values": {"host_band_gap_eV": 2.27, "stable_charges": [1, 0], "further_charges_may_be_stable": true, "transition_levels": [{"charges": "+1/0", "above_valence_band_eV": null, "below_conduction_band_eV": null}], "formation_energy_with_fermi_level_at_valence_band_top_eV": {"+1": -1.97, "0": null}, "formation_energy_with_fermi_level_in_mid_gap_eV": -0.83, "growth_for_these_energies": {"chemical_potentials_from_elements_at_0_K_eV": {"Y": -8.44, "Ca": -5.58}, "in_equilibrium_with": ["solid CaCu₃O₄ from the Materials Project", "solid Ca₂CuO₃ from the Materials Project", "solid YCu₂O₄ from the Materials Project"]}}, "ground_state": {"method": "r²SCAN", "program": "our DFT code", "energy_above_hull_meV_per_atom": 0, "magnetic_order": "none"}, "notes_on_the_results": {"notes": ["Aligned by the mean electrostatic potential, HSE06's valence-band top lies 0.99 eV below r²SCAN's, and its conduction-band bottom 0.36 eV above r²SCAN's, whose gap is 0.91 eV with the supercell's settings. Unless it is said below, a deep level stays put while those edges move, so its depth changes by that edge's shift.", "The level (+1/0) isn't settled: at a charge of 0, no state was found that holds its electron, but with a calculated band mass of 2.7 free-electron masses that would be bound too tightly for a hydrogen-like model. It isn't known whether the defect can turn negative.", "At a charge of +1, it has 8 O at 2.37 Å, where Ca had 8 O at 2.42 to 2.46 Å.", "By these energies the crystal can't form from O₂ at 1000 K and 1 bar (−1.10 eV for O), so the growth that needs the least of that gas is taken, whether or not it is the best.", "At a charge of −1 the extra electrons spread widely from each of the search's usual starting structures that settled in PBEsol, whose conduction band lies too low. So four distorted starting structures were relaxed again at a k-point where that band lies 0.21 eV higher. None gave a settled structure with those electrons localised in the gap. A DX centre isn't ruled out.", "These further numbers aren't settled. With a calculated band mass of 2.7 free-electron masses, a hydrogen-like model would bind the electron at a charge of 0 by roughly 0.29 eV, though it doesn't hold for so tight an orbit.", "These numbers aren't settled, and are only for information. With the Fermi level at the valence-band top, the formation energy came out at 0.09 eV or less at a charge of 0. A bound isn't a run's energy, but that of the next charge with a weakly bound carrier added.", "With the Fermi level less than 1.97 eV above the valence-band top its energy is below zero, so it would form until it had pushed the Fermi level back.", "Only the nearest neighbours are listed, so longer bonds may be left out. Where Y has a partly filled d shell, its levels are less sure, since r²SCAN misplaces such a shell.", "The remaining notes are on the crystal's structure and ground state.", "Learned potentials relaxed some other structures of this formula and put them higher, and DFT didn't calculate them, so one may still be lower."]}, "run_times": {"this_property": ["Our DFT code, r²SCAN single point (14 atoms, 4×4×4 k-mesh): 4 s on 4 vCPUs (AMD EPYC 9R45).", "Our DFT code, HSE06 single point with band energies (14 atoms, 5×5×5 k-mesh, bands at 2 k-points): 71 s on 16 vCPUs (AMD EPYC).", "Our DFT code, r²SCAN single point with band energies (14 atoms, 5×5×5 k-mesh, bands at 4 k-points): 27 s on 4 vCPUs (AMD EPYC 7571).", "Our DFT code, r²SCAN DFPT Γ-point phonons, permittivity and Born charges with their ground state (14 atoms, 144 k-points, further k-points of its own for the field's response): 92 s on 16 vCPUs (AMD EPYC).", "pydefect, finite-size charge corrections, 9 runs: 2 to 3 s each on 4 vCPUs (AMD EPYC), summing to 20 s.", "Its runs, timed or not, include those on the perfect crystal, and any on an element, but not those behind its hull of competing phases."]}}